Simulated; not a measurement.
{"formula": "LiIrB", "space_group": "Fddd", "property": "Mössbauer parameters", "of": {"nucleus": "193Ir"}, "method": {"name": "r²SCAN", "program": "dft", "known_error": "These runs use's own PAW data, which differ from the ground state's."}, "notes": ["Spin–orbit coupling is left out, which can move the gradients at and beside Ir. In our tests it moved some heavy elements' by next to nothing, and Bi's in Bi₂Se₃ by over half."], "structure": {"origin_choice": 2, "cell": {"a": 6.131, "b": 9.184, "c": 10.444}, "sites": [["Li", "16c", 0, 0, 0], ["Ir", "16g", 0.125, 0.125, 0.4919], ["B", "16f", 0.125, 0.4487, 0.125]], "relaxed_in": "r²SCAN", "starting_structure": "a measured one from the Crystallography Open Database"}, "values": {"sites": {"Ir": {"isomer_shift_mm_per_s": 0.9, "quadrupole_splitting_mm_per_s": 4.33, "Vzz_1e21_V_per_m2": 28.1, "asymmetry": 0.07, "Vzz_axis": "at 63° to its shortest bond (to B)"}}}, "ground_state": {"method": "r²SCAN", "program": "dft", "energy_above_hull_meV_per_atom": 0, "magnetic_order": "none"}, "notes_on_the_results": {"notes": ["The parameters are for atoms at rest. Velocities are for the γ ray of 73 keV. The splitting has the sign of eQVzz, for the ground level's tabulated quadrupole moment Q of +751 mb (Stone, IAEA, INDC(NDS)-0833, 2021).", "By Löwdin's projections in the DFT code, Ir's d orbitals hold 7.94 electrons, and dxy + dx²−y² − (dxz + dyz)/2 − dz² is −0.40, with z along the axis of Vzz. These counts move charge from anions to cations, so they compare only between sites with like neighbours, and to about 0.03 electron. A positive imbalance makes Vzz more positive, but uneven p orbitals, which aren't counted, often outweigh it.", "The isomer shift is against Ir metal, from the density at the nucleus by a straight line that is fitted to the measured shifts of 7 sites. So few sites make the known error itself unsure, and five of them are complex ions, which we calculated in salts of our own choice."]}, "run_times": {"this_property": ["r²SCAN single point with electric field gradients (12 atoms, 1,296 k-points): 38 s on 4 vCPUs (Intel Xeon).", "r²SCAN single point with electric field gradients on a coarser k-mesh as a check (12 atoms, 576 k-points): 33 s on 4 vCPUs (Intel Xeon).", "r²SCAN single point (12 atoms, 576 k-points): 22 s on 4 vCPUs (AMD EPYC).", "Together these used 6.2 vCPU-minutes."]}}